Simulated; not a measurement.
{"series": "Single impacts of Cl at 25 eV on bare faces of the class: layered, along the normal, aimed at a point 0.1 Å from the highest atom of the first element in the host's formula", "what_changes": "the material or face, and with it the cell", "about": "These values are gathered from the members' own records, and the series may have further members that aren't given here. A pair of members is compared in the methods that have both. The methods disagree on it if two put it in opposite orders, each by more than any stated margin, and it's otherwise too close to tell if one is within that margin. Signs are counted likewise. A percentage is null where the mean size is within the margin. Agreement between methods doesn't show that they're right.", "quantities": [{"quantity": "the share of its energy that the projectile takes away, in %", "methods_and_checks": ["Each value is from one trajectory of a neutral atom into a slab at rest, by Born–Oppenheimer dynamics in VASP in the functional that is named. It hasn't been checked against measurements. The periodic cells are small, which can change what leaves and the damage. Such cells were tested against much larger ones with Ar, on a learned potential. Where either cell lost an atom off its top, both lost as many in about 70%. The counts of broken bonds differed by 28% of their mean. Bonds are judged by distance."], "members": [{"member": "a free monolayer of h-BN", "note": "In r²SCAN: The Cl stays, and once relaxed lies 2.8 Å above the host's top, 2.57 Å from the nearest N. Nothing leaves within 701 fs. Once relaxed, the slab's remaining atoms are within 0.1 Å of their places, and no bond between them is broken or new. Its own record lists a doubt.", "r²SCAN": 0.0, "PBEsol": 0.8, "RPBE": 0.0}, {"member": "a free sheet of graphene", "note": "In r²SCAN: The Cl is reflected, and keeps 0.91 eV (3.6% of its energy). Nothing else leaves within 344 fs. No bond is left broken or new.", "r²SCAN": 3.6}, {"member": "a monolayer of MoS₂", "note": "In r²SCAN: The Cl is reflected, but lacks 0.30 eV along the normal to get away, and so would fall back, which wasn't followed. Knocked off the top: S. Once relaxed, the slab's remaining atoms are within 0.1 Å of their places, and no bond between them is broken or new. Its own record lists a doubt.", "r²SCAN": 0.0}, {"member": "a monolayer of WS₂", "note": "In r²SCAN: The Cl is reflected, and keeps 4.85 eV (19.4% of its energy). Nothing else leaves within 701 fs. No bond is left broken or new. Its own record lists a doubt.", "r²SCAN": 19.4}]}, {"quantity": "the projectile's greatest depth beneath the host's highest atom, in Å", "methods_and_checks": ["Each value is from one trajectory of a neutral atom into a slab at rest, by Born–Oppenheimer dynamics in VASP in the functional that is named. It hasn't been checked against measurements."], "members": [{"member": "a free monolayer of h-BN", "note": "Its own record lists a doubt.", "r²SCAN": -0.68, "PBEsol": -0.34, "RPBE": -0.81}, {"member": "a free sheet of graphene", "r²SCAN": -0.46}, {"member": "a monolayer of MoS₂", "note": "Its own record lists a doubt.", "r²SCAN": 0.03}, {"member": "a monolayer of WS₂", "note": "Its own record lists a doubt.", "r²SCAN": -0.03}]}, {"quantity": "the greatest kinetic energy of any of the slab's atoms, in eV", "methods_and_checks": ["Each value is from one trajectory of a neutral atom into a slab at rest, by Born–Oppenheimer dynamics in VASP in the functional that is named. It hasn't been checked against measurements."], "members": [{"member": "a free monolayer of h-BN", "note": "Its own record lists a doubt.", "r²SCAN": 9.8, "PBEsol": 11.04, "RPBE": 10.13}, {"member": "a free sheet of graphene", "r²SCAN": 12.76}, {"member": "a monolayer of MoS₂", "note": "Its own record lists a doubt.", "r²SCAN": 7.13}, {"member": "a monolayer of WS₂", "note": "Its own record lists a doubt.", "r²SCAN": 4.4}]}, {"quantity": "the potential energy at the step with the greatest force on the projectile, in eV", "methods_and_checks": ["Single points in VASP on structures from one r²SCAN trajectory for each member, counted from the slab at rest and the projectile far away. All the methods share those structures, and what an impact leaves is partly chance, so their agreement doesn't make a jump between members a trend. No such energy has been checked against a measurement."], "members": [{"member": "a free monolayer of h-BN", "note": "Its own record lists a doubt.", "r²SCAN": 11.71, "r²SCAN+rVV10": 11.56, "PBEsol": 10.76, "RPBE": 12.04}, {"member": "a free sheet of graphene", "r²SCAN": 11.99, "r²SCAN+rVV10": 11.85, "PBEsol": 11.06, "RPBE": 12.44}, {"member": "a monolayer of MoS₂", "note": "Its own record lists a doubt.", "r²SCAN": 17.68, "r²SCAN+rVV10": 17.48, "PBEsol": 16.05, "RPBE": 18.02}, {"member": "a monolayer of WS₂", "note": "Its own record lists a doubt.", "r²SCAN": 18.63, "r²SCAN+rVV10": 18.42, "PBEsol": 17.0, "RPBE": 19.09}], "agreement": {"margin": 0.2, "all methods": {"on_each_member's_sign": {"agree": 4, "disagree": 0}, "on_each_pair's_order": {"agree": 6, "disagree": 0}}, "r²SCAN+rVV10 against r²SCAN": {"on_each_member's_sign": {"agree": 4, "disagree": 0}, "on_each_pair's_order": {"agree": 6, "disagree": 0}, "mean_difference": -0.175, "mean_absolute_difference_as_percent_of_the_mean_size": 1.2, "mean_absolute_difference_in_changes_between_members_as_percent_of_their_mean_size": 1.0}, "PBEsol against r²SCAN": {"on_each_member's_sign": {"agree": 4, "disagree": 0}, "on_each_pair's_order": {"agree": 6, "disagree": 0}, "mean_difference": -1.28, "mean_absolute_difference_as_percent_of_the_mean_size": 8.6, "mean_absolute_difference_in_changes_between_members_as_percent_of_their_mean_size": 10.5}, "RPBE against r²SCAN": {"on_each_member's_sign": {"agree": 4, "disagree": 0}, "on_each_pair's_order": {"agree": 6, "disagree": 0}, "mean_difference": 0.395, "mean_absolute_difference_as_percent_of_the_mean_size": 2.6, "mean_absolute_difference_in_changes_between_members_as_percent_of_their_mean_size": 1.9}}}]}